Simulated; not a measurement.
{"material": "Al0.83Sc0.17N with compensating vacancies on 2.08% of the cation sites and compensating vacancies on 2.08% of the N sites, stress-free", "wanted": "its permittivity, stiffness and piezoelectric constants", "series": ["Wurtzites with 1 anion vacancy and 1 cation vacancy, in a cell of 48 formula units, stress-free: the host changes", "Al0.83Sc0.17N with n anion vacancies and n cation vacancies, in a cell of 48 formula units, stress-free: the number n changes"], "method": "Plane-wave PAW DFT in our DFT code, at 0 K, in a neutral periodic cell of 48 formula units, Al39Sc8N47, with a smooth cutoff centred at 570 eV (510 in HSE06). Structures were searched with the learned potential PET-MAD, and relaxed on the forces of r²SCAN+rVV10. The cations are in one fixed quasi-random arrangement. Vacancies and guest anions are on the lowest sites that a search of the stress-free phase found. The cell's a and c are relaxed, and it keeps its hexagonal shape. Values in r²SCAN, PBEsol, LDA and HSE06 are each relaxed again in that functional, on its own lattice. Gaps are between the last filled and the first empty level on four k-points that include Γ, after a search for lower electronic states. Optical permittivities and Born charges are by perturbation theory, on k-points that our DFT code refines. The ions' harmonic response, the stiffness and the Berry phases are by finite differences on the k-point (¼, ¼, ¼), and in HSE06 on those four points.", "definitions": "Permittivities are relative and at fixed strain, stiffnesses are at fixed field, and piezoelectric constants are the proper ones. All are those of one domain, with no part from moving walls, hopping defects or a change of phase. Axis 3 is c, from a cation to the anion that it bonds along c, and the tensors are averaged about it. d33f = e33/C33 and e31f = e31 − e33·C13/C33 are a clamped film's, kt² = e33²/(e33² + ε₀·ε33·C33), and the sound speed is the longitudinal one at open circuit. The effective polar frequency is that at which one vibration with all the Born charges' strength would give the ions' part of the permittivity. The shifts are means along axis 3, for a field or a strain along it, and linearity is tested only there. Coordinations are Hoppe's effective ones.", "known_errors": ["Mean errors of r²SCAN+rVV10 against measurements at room temperature, with marks that were set beforehand: undoped wurtzites' stiffness, 5% on 15 values (mark 10%); undoped wurtzites' piezoelectric constants, 17% on 6 values (mark 20%); undoped wurtzites' static permittivity, 8% on 5 values (mark 15%); AlScN's stiffness, 5% on 14 values (mark 10%) and 8% on 6 changes with doping (mark 50%); AlScN's piezoelectric constants e, 10% on 11 values (mark 20%) and 22% on 2 changes with doping (mark 50%); AlScN's piezoelectric constants d, 13% on 7 values (mark 30%); d33 in wurtzite alloys other than AlScN, 57% on 4 values (mark 30%), which misses; their gain in d33, 37% on 6 changes with doping (mark 50%); AlN alloys' coupling, 36% on 7 values (mark 30%) and 65% on 2 changes with doping (mark 50%), which misses; AlN alloys' sound speed, 6% on 5 values (mark 7%) and 20% on 3 changes with doping (mark 50%); AlN alloys' static permittivity, 19% on 8 values (mark 20%); wurtzites' optical permittivity, 12% on 11 values (mark 10%) and 37% on 5 changes with doping (mark 50%), which misses.", "For AlN and its alloys alone, the sizes were off by these amounts: static permittivity −35 to +15% (9 values); constants e −13 to +24% (14 values); constants d −22 to +28% (9 values); coupling −4 to +94% (7 values); stiffness −16 to +14% (19 values); optical permittivity −6 to −3% (3 values).", "Most alloys' measured values are films' or resonators', and laboratories differ by up to about half, so that error may not all be the method's. Strained films, GaN's piezoelectric constants and hosts other than AlN, GaN and ZnO weren't checked against measurements.", "Against denser k-meshes, in three alloys, the semilocal permittivities, stiffnesses and e33 moved by 0.2% at most, and the shears' e by under 2%.", "In 8 polar cells VASP, along our DFT code's patterns of shifts, differed on average by 12.6% in the ions' part of ε33, 1.2% in e33 and 0.3% in C33.", "In 12 nitride alloys, the standard deviation between two or three quasi-random arrangements was 0 to 8% in e33, 1 to 12% in d33f and 0 to 5% in ε33."], "phases": {"wurtzite": {"static_permittivity_33": {"r²SCAN+rVV10": 11.48, "r²SCAN": 11.44, "PBEsol": 12.29, "LDA": 12.06, "HSE06": 11.26}, "static_permittivity_11": {"r²SCAN+rVV10": 8.86, "r²SCAN": 8.87, "PBEsol": 9.46, "LDA": 9.27, "HSE06": 8.68}, "optical_permittivity_33": {"r²SCAN+rVV10": 4.89, "r²SCAN": 4.86, "PBEsol": 5.37, "LDA": 5.3, "HSE06": 4.67}, "optical_permittivity_11": {"r²SCAN+rVV10": 4.69, "r²SCAN": 4.66, "PBEsol": 5.12, "LDA": 5.06, "HSE06": 4.48}, "e33_C_per_m2": {"r²SCAN+rVV10": 2.07, "r²SCAN": 1.99, "PBEsol": 2.17, "LDA": 2.28, "HSE06": 2.07}, "e31_C_per_m2": {"r²SCAN+rVV10": -0.62, "r²SCAN": -0.59, "PBEsol": -0.64, "LDA": -0.67, "HSE06": -0.61}, "e15_C_per_m2": {"r²SCAN+rVV10": -0.27, "r²SCAN": -0.26, "PBEsol": -0.29, "LDA": -0.3, "HSE06": -0.27}, "d33_pm_per_V": {"r²SCAN+rVV10": 12.3, "r²SCAN": 11.5, "PBEsol": 14.9, "LDA": 15.5, "HSE06": 12.4}, "d31_pm_per_V": {"r²SCAN+rVV10": -4.3, "r²SCAN": -4.0, "PBEsol": -5.2, "LDA": -5.4, "HSE06": -4.3}, "d15_pm_per_V": {"r²SCAN+rVV10": -2.7, "r²SCAN": -2.6, "PBEsol": -3.1, "LDA": -3.1, "HSE06": -2.7}, "d33f_pm_per_V": {"r²SCAN+rVV10": 8.36, "r²SCAN": 7.92, "PBEsol": 9.72, "LDA": 9.95, "HSE06": 8.41}, "e31f_C_per_m2": {"r²SCAN+rVV10": -1.57, "r²SCAN": -1.47, "PBEsol": -1.72, "LDA": -1.85, "HSE06": -1.56}, "thickness_coupling_kt2_percent": {"r²SCAN+rVV10": 14.6, "r²SCAN": 13.4, "PBEsol": 16.2, "LDA": 17.5, "HSE06": 14.9}, "C33_GPa": {"r²SCAN+rVV10": 248, "r²SCAN": 251, "PBEsol": 223, "LDA": 229, "HSE06": 246}, "C11_GPa": {"r²SCAN+rVV10": 326, "r²SCAN": 325, "PBEsol": 304, "LDA": 318, "HSE06": 326}, "C12_GPa": {"r²SCAN+rVV10": 141, "r²SCAN": 138, "PBEsol": 137, "LDA": 145, "HSE06": 140}, "C13_GPa": {"r²SCAN+rVV10": 113, "r²SCAN": 111, "PBEsol": 111, "LDA": 118, "HSE06": 114}, "C44_GPa": {"r²SCAN+rVV10": 101, "r²SCAN": 101, "PBEsol": 93, "LDA": 97, "HSE06": 102}, "sound_speed_along_c_km_per_s": {"r²SCAN+rVV10": 9.42, "r²SCAN": 9.45, "PBEsol": 9.05, "LDA": 9.13, "HSE06": 9.42}, "gap_eV": {"r²SCAN+rVV10": 1.34, "r²SCAN": 1.39, "PBEsol": 1.08, "LDA": 1.06, "HSE06": 2.19}, "lattice_constants_A": {"r²SCAN+rVV10": [3.185, 4.995], "r²SCAN": [3.189, 5.007], "PBEsol": [3.193, 4.995], "LDA": [3.168, 4.95], "HSE06": [3.187, 4.995]}, "what_explains_them_in_r²SCAN+rVV10": {"c_over_a": 1.568, "mean_u": 0.3944, "least_and_most_buckling_of_a_column_A": [0.02, 0.69], "volume_per_cation_site_A3": 21.95, "density_g_per_cm3": 3.263, "by_element": {"Al": {"coordination": 3.9, "bond_A": 1.892, "bader_charge_e": 2.49, "born_charge_11_33_e": [2.57, 2.69], "shift_against_N_pm_per_MV_per_cm": 0.25, "shift_against_N_pm_per_percent_of_strain": 0.97}, "Sc": {"coordination": 3.9, "bond_A": 2.072, "bader_charge_e": 1.88, "born_charge_11_33_e": [3.0, 3.32], "shift_against_N_pm_per_MV_per_cm": 0.45, "shift_against_N_pm_per_percent_of_strain": 2.4}, "N": {"coordination": 3.8, "bond_A": 1.911, "bader_charge_e": -2.39, "born_charge_11_33_e": [-2.64, -2.8]}}, "largest_shear_stress_that_the_held_shape_leaves_GPa": 0.6, "vacancies'_and_guest_anions'_sites": [{"what": "cation vacancy", "bonded_sites": ["N", "N", "N", "vacancy"], "nearest_vacancy_A": 1.9}, {"what": "anion vacancy", "bonded_sites": ["Al", "Al", "Sc", "vacancy"], "nearest_vacancy_A": 1.9}], "effective_polar_frequency_11_33_per_cm": [625, 526], "ions'_part_of_the_permittivity_33": {"linear": 6.58, "between fields of ±1 MV/cm": 6.58}, "with_the_ions_clamped": {"e33_C_per_m2": -0.43, "C33_GPa": 397}, "ions'_part_of_e33_C_per_m2": {"linear": 2.5, "between strains of ±0.5%": 2.5}}}}, "changes": {"from": "AlN with Sc on 16.7% of the cation sites, stress-free", "the wurtzite phase's static permittivity along c": {"r²SCAN+rVV10": 0.56, "r²SCAN": 0.5, "PBEsol": 0.63, "LDA": 0.65, "HSE06": 0.4, "methods_agree_on_the_sign": "yes"}, "the wurtzite phase's e33, in C/m²": {"r²SCAN+rVV10": 0.08, "r²SCAN": 0.07, "PBEsol": 0.09, "LDA": 0.1, "HSE06": 0.06, "methods_agree_on_the_sign": "yes"}, "the wurtzite phase's d33 with its plane clamped, in pm/V": {"r²SCAN+rVV10": 1.38, "r²SCAN": 1.21, "PBEsol": 1.73, "LDA": 1.85, "HSE06": 1.3, "methods_agree_on_the_sign": "yes"}, "the wurtzite phase's thickness coupling kt², in %": {"r²SCAN+rVV10": 2.0, "r²SCAN": 1.6, "PBEsol": 2.4, "LDA": 2.6, "HSE06": 2.0, "methods_agree_on_the_sign": "yes"}, "the wurtzite phase's C33, in GPa": {"r²SCAN+rVV10": -37, "r²SCAN": -36, "PBEsol": -37, "LDA": -40, "HSE06": -37, "methods_agree_on_the_sign": "yes"}}, "r²SCAN+rVV10_structure_of_the_wurtzite_phase": {"cell_A": [[9.556, 0.0, 0.0], [0.0, 11.035, 0.0], [0.0, 0.0, 9.99]], "fractional_positions": {"Al": "0.0043 0.0003 0.0001; 0.1697 0.2451 0.9991; 0.0013 0.1638 0.2511; 0.1609 0.4104 0.2502; 0.9942 0.0009 0.5039; 0.1595 0.2534 0.5037; 0.9999 0.1666 0.7523; 0.1613 0.4112 0.7551; 0.0039 0.5021 0.9998; 0.1572 0.7560 0.0029; 0.0025 0.6707 0.2531; 0.1615 0.9221 0.2487; 0.9953 0.5008 0.5069; 0.1568 0.7548 0.5022; 0.9977 0.6679 0.7527; 0.1626 0.9203 0.7572; 0.4981 0.2528 0.0045; 0.3321 0.1724 0.2491; 0.5043 0.4088 0.2536; 0.5046 0.2483 0.4999; 0.3332 0.1620 0.7576; 0.3286 0.4881 0.0110; 0.5000 0.7170 0.0065; 0.5018 0.9259 0.2643; 0.5069 0.7456 0.5078; 0.4995 0.9237 0.6798; 0.8377 0.2472 0.0001; 0.6691 0.1653 0.2530; 0.6810 0.0042 0.5011; 0.8355 0.2507 0.5049; 0.6695 0.1677 0.7504; 0.8379 0.4174 0.7550; 0.6698 0.4963 0.0002; 0.8418 0.7534 0.0009; 0.8391 0.9211 0.2510; 0.6748 0.5000 0.5088; 0.8365 0.7524 0.5062; 0.6755 0.6707 0.7527; 0.8385 0.9178 0.7542", "Sc": "0.3200 0.0090 0.4738; 0.4995 0.4096 0.7487; 0.3292 0.6734 0.2401; 0.3290 0.4948 0.4857; 0.3261 0.6694 0.7499; 0.6499 0.0002 0.9943; 0.8374 0.4148 0.2466; 0.6712 0.6736 0.2491", "N": "0.9993 0.0035 0.1909; 0.1627 0.2477 0.1904; 0.9978 0.1651 0.4438; 0.1434 0.4118 0.4380; 0.9965 0.0039 0.6931; 0.1637 0.2478 0.6939; 0.0005 0.1659 0.9416; 0.1637 0.4148 0.9457; 0.0136 0.5101 0.1881; 0.1538 0.7605 0.1915; 0.9964 0.6645 0.4445; 0.1417 0.9115 0.4390; 0.0004 0.5009 0.6981; 0.1509 0.7576 0.6897; 0.9984 0.6644 0.9417; 0.1484 0.9081 0.9385; 0.3340 0.0033 0.2488; 0.5046 0.2461 0.1953; 0.3304 0.1946 0.4393; 0.5205 0.4122 0.4460; 0.3293 0.9984 0.6948; 0.5025 0.2321 0.6863; 0.3385 0.1866 0.9392; 0.5010 0.4212 0.9559; 0.3333 0.4843 0.2064; 0.5036 0.7763 0.1757; 0.3341 0.6833 0.4523; 0.5176 0.9131 0.4665; 0.3193 0.4932 0.6916; 0.5133 0.7568 0.7005; 0.3270 0.6591 0.9666; 0.6666 0.0005 0.2021; 0.8347 0.2365 0.1893; 0.6718 0.1659 0.4441; 0.8341 0.4160 0.4548; 0.6720 0.0014 0.6994; 0.8340 0.2517 0.6962; 0.6674 0.1765 0.9408; 0.8368 0.4160 0.9495; 0.6559 0.4988 0.1875; 0.8476 0.7590 0.1895; 0.6705 0.6660 0.4562; 0.8341 0.9157 0.4434; 0.6796 0.5073 0.6988; 0.8360 0.7539 0.6965; 0.6720 0.6673 0.9467; 0.8318 0.9167 0.9437"}}, "run_times": ["one phase's search with PET-MAD, and its r²SCAN+rVV10 relaxations in our DFT code, 2 runs (94 atoms): 724 to 2,354 s each on 8 vCPUs (Intel Xeon).", "r²SCAN+rVV10 relaxations and responses to fields and strains, for 1 phase, in our DFT code (94 atoms): 1,000 s on 16 vCPUs (Intel Xeon 6975P-C).", "the phases relaxed again in r²SCAN, in our DFT code, with steps from PET-MAD (94 atoms): 114 s on 8 vCPUs (Intel Xeon).", "r²SCAN relaxations and responses to fields and strains, for 1 phase, in our DFT code (94 atoms): 1,039 s on 16 vCPUs (Intel Xeon).", "the phases relaxed again in PBEsol, in our DFT code, with steps from PET-MAD (94 atoms): 74 s on 8 vCPUs (Intel Xeon).", "PBEsol relaxations and responses to fields and strains, for 1 phase, in our DFT code (94 atoms): 422 s on 16 vCPUs (Intel Xeon).", "the phases relaxed again in LDA, in our DFT code, with steps from PET-MAD (94 atoms): 89 s on 8 vCPUs (Intel Xeon).", "LDA relaxations and responses to fields and strains, for 1 phase, in our DFT code (94 atoms): 209 s on 16 vCPUs (AMD EPYC).", "HSE06 relaxations and responses to fields and strains, for 1 phase, in our DFT code (94 atoms): 7,506 s on 16 vCPUs (AMD EPYC 9755)."]}